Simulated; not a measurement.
{"formula": "Ni3Sb2Se2", "space_group": "C2/m", "property": "plasma frequency and Fermi velocity", "method": {"name": "r²SCAN", "program": "The DFT code and BoltzTraP2 26.3.1", "known_error": "In our tests on 28 metals, its plasma frequencies missed the measured ones by 13% in the median and were mostly too high, most of all in the magnets Fe and FeSn, at 1.7 and 2.6 times the measured."}, "notes": ["BoltzTraP2 interpolated the bands from 1241 irreducible k-points. The sums over the Fermi surface are at 300 K, without spin–orbit coupling. The plasma frequency is Drude's, unscreened. All electrons are taken to have one mean free path λ, which isn't calculated. Correlations that make electrons heavier are left out."], "caution": "The crystal's structure or ground state is in some doubt; see the notes after the results.", "structure": {"cell": {"a": 11.918, "b": 3.844, "c": 6.373, "beta": 120.89}, "sites": [["Ni", "2a", 0, 0, 0], ["Ni", "4i", 0.261, 0, 0.2288], ["Sb", "4i", 0.3647, 0, 0.6975], ["Se", "4i", 0.1219, 0, 0.7896]], "relaxed_in": "r²SCAN", "starting_structure": "a calculated one from the Alexandria database"}, "values": {"plasma_frequency_eV": 4.01, "rms_fermi_velocity_1e5_m_per_s": 4.25, "resistivity_times_mean_free_path_1e-16_ohm_m2": 14.5, "lowest_plasma_frequency_eV": 3.2, "highest_plasma_frequency_eV": 4.44, "resistivity_times_mean_free_path_along_best_axis_1e-16_ohm_m2": 12.6, "resistivity_times_mean_free_path_along_worst_axis_1e-16_ohm_m2": 20.7}, "ground_state": {"method": "r²SCAN", "program": "dft", "energy_above_hull_meV_per_atom": 46, "magnetic_order": "none"}, "notes_on_the_results": {"notes": ["The plasma frequency is 4.44 eV along b, 4.28 at 7° from the normal to the ab plane and 3.20 at 7° from a, with a root mean square of 4.01. On their own k-mesh, these sums have 0.61 states per eV and atom at the Fermi level.", "The resistivity times λ is 12.6 × 10⁻¹⁶ Ω m² at 10° from the normal to the ab plane, 12.7 along b and 20.7 at 10° from a, with a harmonic mean of 14.5.", "The remaining notes are on the crystal's structure and ground state.", "Learned potentials relaxed some other structures of this formula and put them higher, and DFT didn't calculate them, so one may still be lower."]}, "run_times": {"this_property": ["r²SCAN single point with band energies, 5 runs (7 atoms, 360 k-points): from 8 s (bands at 180 k-points) to 20 s (bands at 1,241 k-points) on 16 vCPUs (AMD EPYC), summing to 74 s.", "BoltzTraP2, band interpolation and Boltzmann transport, 3 runs (7 atoms, 6 bands): from 7 s (180 irreducible k-points) to 13 s (1,241 irreducible k-points) on 4 vCPUs (AMD EPYC), summing to 29 s.", "Together these used 22 vCPU-minutes."]}}